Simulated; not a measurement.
{"material": "Al0.75Sc0.25N with B on 2.08% of the cation sites, stress-free", "wanted": "its permittivity, stiffness and piezoelectric constants", "series": ["Wurtzites with 1 B on cation sites, in a cell of 48 formula units, stress-free: the host changes", "Al0.75Sc0.25N with 1 X on cation sites, in a cell of 48 formula units, stress-free: the element X changes", "Al0.75Sc0.25N with n B on cation sites, in a cell of 48 formula units, stress-free: the number n changes"], "method": "Plane-wave PAW DFT in our DFT code, at 0 K, in a neutral periodic cell of 48 formula units, Al35Sc12BN48, with a smooth cutoff centred at 570 eV (510 in HSE06). Structures were searched with the learned potential PET-MAD, and relaxed on the forces of r²SCAN+rVV10. The cations are in one fixed quasi-random arrangement. The cell's a and c are relaxed, and it keeps its hexagonal shape. Values in r²SCAN, PBEsol, LDA and HSE06 are each relaxed again in that functional, on its own lattice. Gaps are between the last filled and the first empty level on four k-points that include Γ, after a search for lower electronic states. Optical permittivities and Born charges are by perturbation theory, on k-points that our DFT code refines. The ions' harmonic response, the stiffness and the Berry phases are by finite differences on the k-point (¼, ¼, ¼), and in HSE06 on those four points.", "definitions": "Permittivities are relative and at fixed strain, stiffnesses are at fixed field, and piezoelectric constants are the proper ones. All are those of one domain, with no part from moving walls, hopping defects or a change of phase. Axis 3 is c, from a cation to the anion that it bonds along c, and the tensors are averaged about it. d33f = e33/C33 and e31f = e31 − e33·C13/C33 are a clamped film's, kt² = e33²/(e33² + ε₀·ε33·C33), and the sound speed is the longitudinal one at open circuit. The effective polar frequency is that at which one vibration with all the Born charges' strength would give the ions' part of the permittivity. The shifts are means along axis 3, for a field or a strain along it, and linearity is tested only there. Coordinations are Hoppe's effective ones.", "known_errors": ["Mean errors of r²SCAN+rVV10 against measurements at room temperature, with marks that were set beforehand: undoped wurtzites' stiffness, 5% on 15 values (mark 10%); undoped wurtzites' piezoelectric constants, 17% on 6 values (mark 20%); undoped wurtzites' static permittivity, 8% on 5 values (mark 15%); AlScN's stiffness, 5% on 14 values (mark 10%) and 8% on 6 changes with doping (mark 50%); AlScN's piezoelectric constants e, 10% on 11 values (mark 20%) and 22% on 2 changes with doping (mark 50%); AlScN's piezoelectric constants d, 13% on 7 values (mark 30%); d33 in wurtzite alloys other than AlScN, 57% on 4 values (mark 30%), which misses; their gain in d33, 37% on 6 changes with doping (mark 50%); AlN alloys' coupling, 36% on 7 values (mark 30%) and 65% on 2 changes with doping (mark 50%), which misses; AlN alloys' sound speed, 6% on 5 values (mark 7%) and 20% on 3 changes with doping (mark 50%); AlN alloys' static permittivity, 19% on 8 values (mark 20%); wurtzites' optical permittivity, 12% on 11 values (mark 10%) and 37% on 5 changes with doping (mark 50%), which misses.", "For AlN and its alloys alone, the sizes were off by these amounts: static permittivity −35 to +15% (9 values); constants e −13 to +24% (14 values); constants d −22 to +28% (9 values); coupling −4 to +94% (7 values); stiffness −16 to +14% (19 values); optical permittivity −6 to −3% (3 values).", "Most alloys' measured values are films' or resonators', and laboratories differ by up to about half, so that error may not all be the method's. Strained films, GaN's piezoelectric constants and hosts other than AlN, GaN and ZnO weren't checked against measurements.", "Against denser k-meshes, in three alloys, the semilocal permittivities, stiffnesses and e33 moved by 0.2% at most, and the shears' e by under 2%.", "In 8 polar cells VASP, along our DFT code's patterns of shifts, differed on average by 12.6% in the ions' part of ε33, 1.2% in e33 and 0.3% in C33.", "In 12 nitride alloys, the standard deviation between two or three quasi-random arrangements was 0 to 8% in e33, 1 to 12% in d33f and 0 to 5% in ε33."], "phases": {"wurtzite": {"static_permittivity_33": {"r²SCAN+rVV10": 12.23, "r²SCAN": 12.24, "PBEsol": 13.05, "LDA": 12.81, "HSE06": 12.1}, "static_permittivity_11": {"r²SCAN+rVV10": 9.27, "r²SCAN": 9.33, "PBEsol": 9.77, "LDA": 9.56, "HSE06": 9.08}, "optical_permittivity_33": {"r²SCAN+rVV10": 5.04, "r²SCAN": 5.02, "PBEsol": 5.52, "LDA": 5.45, "HSE06": 4.83}, "optical_permittivity_11": {"r²SCAN+rVV10": 4.82, "r²SCAN": 4.81, "PBEsol": 5.24, "LDA": 5.18, "HSE06": 4.63}, "e33_C_per_m2": {"r²SCAN+rVV10": 2.28, "r²SCAN": 2.19, "PBEsol": 2.4, "LDA": 2.53, "HSE06": 2.29}, "e31_C_per_m2": {"r²SCAN+rVV10": -0.71, "r²SCAN": -0.68, "PBEsol": -0.75, "LDA": -0.79, "HSE06": -0.71}, "e15_C_per_m2": {"r²SCAN+rVV10": -0.23, "r²SCAN": -0.21, "PBEsol": -0.26, "LDA": -0.27, "HSE06": -0.23}, "d33_pm_per_V": {"r²SCAN+rVV10": 15.1, "r²SCAN": 14.0, "PBEsol": 18.7, "LDA": 19.7, "HSE06": 15.3}, "d31_pm_per_V": {"r²SCAN+rVV10": -5.6, "r²SCAN": -5.2, "PBEsol": -6.9, "LDA": -7.2, "HSE06": -5.6}, "d15_pm_per_V": {"r²SCAN+rVV10": -2.1, "r²SCAN": -2.0, "PBEsol": -2.5, "LDA": -2.6, "HSE06": -2.1}, "d33f_pm_per_V": {"r²SCAN+rVV10": 9.2, "r²SCAN": 8.74, "PBEsol": 10.75, "LDA": 11.02, "HSE06": 9.33}, "e31f_C_per_m2": {"r²SCAN+rVV10": -1.92, "r²SCAN": -1.8, "PBEsol": -2.14, "LDA": -2.31, "HSE06": -1.94}, "thickness_coupling_kt2_percent": {"r²SCAN+rVV10": 16.2, "r²SCAN": 15.0, "PBEsol": 18.3, "LDA": 19.7, "HSE06": 16.7}, "C33_GPa": {"r²SCAN+rVV10": 248, "r²SCAN": 250, "PBEsol": 224, "LDA": 230, "HSE06": 246}, "C11_GPa": {"r²SCAN+rVV10": 333, "r²SCAN": 332, "PBEsol": 314, "LDA": 329, "HSE06": 336}, "C12_GPa": {"r²SCAN+rVV10": 152, "r²SCAN": 148, "PBEsol": 149, "LDA": 159, "HSE06": 151}, "C13_GPa": {"r²SCAN+rVV10": 131, "r²SCAN": 128, "PBEsol": 130, "LDA": 138, "HSE06": 132}, "C44_GPa": {"r²SCAN+rVV10": 108, "r²SCAN": 107, "PBEsol": 101, "LDA": 105, "HSE06": 110}, "sound_speed_along_c_km_per_s": {"r²SCAN+rVV10": 9.36, "r²SCAN": 9.36, "PBEsol": 9.02, "LDA": 9.11, "HSE06": 9.35}, "gap_eV": {"r²SCAN+rVV10": 3.79, "r²SCAN": 3.82, "PBEsol": 3.31, "LDA": 3.27, "HSE06": 4.72}, "lattice_constants_A": {"r²SCAN+rVV10": [3.212, 4.973], "r²SCAN": [3.214, 4.988], "PBEsol": [3.218, 4.964], "LDA": [3.194, 4.917], "HSE06": [3.213, 4.971]}, "what_explains_them_in_r²SCAN+rVV10": {"c_over_a": 1.548, "mean_u": 0.3917, "least_and_most_buckling_of_a_column_A": [0.33, 0.73], "volume_per_cation_site_A3": 22.21, "density_g_per_cm3": 3.375, "by_element": {"Al": {"coordination": 4.0, "bond_A": 1.9, "bader_charge_e": 2.49, "born_charge_11_33_e": [2.6, 2.75], "shift_against_N_pm_per_MV_per_cm": 0.25, "shift_against_N_pm_per_percent_of_strain": 1.01}, "Sc": {"coordination": 4.0, "bond_A": 2.072, "bader_charge_e": 1.88, "born_charge_11_33_e": [3.0, 3.24], "shift_against_N_pm_per_MV_per_cm": 0.43, "shift_against_N_pm_per_percent_of_strain": 2.31}, "B": {"coordination": 3.9, "bond_A": 1.663, "bader_charge_e": 2.18, "born_charge_11_33_e": [2.61, 2.36], "shift_against_N_pm_per_MV_per_cm": 0.32, "shift_against_N_pm_per_percent_of_strain": 0.11}, "N": {"coordination": 3.8, "bond_A": 1.917, "bader_charge_e": -2.34, "born_charge_11_33_e": [-2.7, -2.86]}}, "largest_shear_stress_that_the_held_shape_leaves_GPa": 1.1, "effective_polar_frequency_11_33_per_cm": [620, 516], "ions'_part_of_the_permittivity_33": {"linear": 7.18, "between fields of ±1 MV/cm": 7.17}, "with_the_ions_clamped": {"e33_C_per_m2": -0.5, "C33_GPa": 391}, "ions'_part_of_e33_C_per_m2": {"linear": 2.77, "between strains of ±0.5%": 2.78}}}}, "changes": {"from": "AlN with Sc on 25% of the cation sites, stress-free", "the wurtzite phase's static permittivity along c": {"r²SCAN+rVV10": 0.26, "r²SCAN": 0.26, "PBEsol": 0.25, "LDA": 0.23, "HSE06": 0.24, "methods_agree_on_the_sign": "yes"}, "the wurtzite phase's e33, in C/m²": {"r²SCAN+rVV10": 0.03, "r²SCAN": 0.02, "PBEsol": 0.04, "LDA": 0.04, "HSE06": 0.02, "methods_agree_on_the_sign": "yes"}, "the wurtzite phase's d33 with its plane clamped, in pm/V": {"r²SCAN+rVV10": 0.14, "r²SCAN": 0.08, "PBEsol": 0.2, "LDA": 0.18, "HSE06": 0.13, "methods_agree_on_the_sign": "yes"}, "the wurtzite phase's thickness coupling kt², in %": {"r²SCAN+rVV10": 0.1, "r²SCAN": 0.0, "PBEsol": 0.3, "LDA": 0.2, "HSE06": 0.1, "methods_agree_on_the_sign": "too close to tell"}, "the wurtzite phase's C33, in GPa": {"r²SCAN+rVV10": 0, "r²SCAN": -1, "PBEsol": 0, "LDA": 0, "HSE06": 0, "methods_agree_on_the_sign": "too close to tell"}}, "r²SCAN+rVV10_structure_of_the_wurtzite_phase": {"cell_A": [[9.635, 0.0, 0.0], [0.0, 11.126, 0.0], [0.0, 0.0, 9.946]], "fractional_positions": {"Al": "0.9989 0.0033 0.0002; 0.1594 0.2529 0.0026; 0.9981 0.1638 0.2518; 0.1601 0.4191 0.2485; 0.9931 0.0022 0.5037; 0.1525 0.2545 0.5008; 0.9940 0.1690 0.7522; 0.1556 0.4178 0.7528; 0.0001 0.5041 0.0030; 0.1531 0.9162 0.2589; 0.9942 0.5017 0.4970; 0.1543 0.7518 0.4969; 0.9911 0.6649 0.7453; 0.1575 0.9168 0.7469; 0.3274 0.1729 0.2612; 0.5047 0.4081 0.2589; 0.5090 0.2471 0.4994; 0.3326 0.4960 0.0077; 0.5026 0.7479 0.9994; 0.5077 0.9194 0.2582; 0.5107 0.7501 0.5052; 0.5050 0.9126 0.7465; 0.8368 0.2487 0.0009; 0.6714 0.1596 0.2576; 0.6752 0.9972 0.5049; 0.8339 0.2504 0.5032; 0.6759 0.1646 0.7475; 0.8392 0.4177 0.7532; 0.6671 0.5014 0.9982; 0.8415 0.7462 0.0038; 0.8426 0.9147 0.2539; 0.6771 0.5017 0.5056; 0.8357 0.7500 0.4965; 0.6781 0.6708 0.7540; 0.8402 0.9134 0.7491", "Sc": "0.1501 0.7478 0.0023; 0.3298 0.9987 0.0042; 0.5025 0.2533 0.0015; 0.3323 0.9947 0.4845; 0.3262 0.1653 0.7358; 0.5048 0.4183 0.7391; 0.3291 0.6704 0.2445; 0.3277 0.4962 0.4865; 0.3297 0.6704 0.7432; 0.6738 0.9948 0.9923; 0.8399 0.4175 0.2419; 0.6741 0.6687 0.2418", "B": "0.0036 0.6752 0.2577", "N": "0.0001 0.0026 0.1921; 0.1598 0.2515 0.1953; 0.9953 0.1646 0.4429; 0.1446 0.4120 0.4355; 0.9969 0.0056 0.6937; 0.1451 0.2586 0.6901; 0.9985 0.1679 0.9438; 0.1628 0.4185 0.9479; 0.0139 0.5294 0.1933; 0.1385 0.7507 0.2129; 0.9963 0.6649 0.4251; 0.1450 0.9134 0.4458; 0.9977 0.5025 0.6896; 0.1453 0.7550 0.6905; 0.9838 0.6558 0.9309; 0.1539 0.9219 0.9372; 0.3296 0.0003 0.2251; 0.5016 0.2419 0.2129; 0.3283 0.1837 0.4551; 0.5188 0.4120 0.4524; 0.3320 0.9819 0.6963; 0.5146 0.2397 0.6897; 0.3203 0.1745 0.9453; 0.4997 0.4297 0.9460; 0.3359 0.4834 0.2059; 0.5014 0.7656 0.1874; 0.3333 0.6832 0.4585; 0.5204 0.9103 0.4466; 0.3166 0.4932 0.6919; 0.5183 0.7505 0.6945; 0.3373 0.6609 0.9630; 0.4989 0.9048 0.9348; 0.6729 0.9960 0.2026; 0.8331 0.2365 0.1911; 0.6726 0.1616 0.4485; 0.8334 0.4149 0.4498; 0.6736 0.9976 0.6995; 0.8340 0.2529 0.6944; 0.6800 0.1716 0.9357; 0.8365 0.4158 0.9519; 0.6551 0.4917 0.1872; 0.8667 0.7479 0.1973; 0.6708 0.6642 0.4492; 0.8357 0.9153 0.4450; 0.6861 0.5096 0.6968; 0.8356 0.7524 0.6877; 0.6724 0.6686 0.9522; 0.8509 0.9055 0.9400"}}, "run_times": ["one phase's search with PET-MAD, and its r²SCAN+rVV10 relaxations in our DFT code, 2 runs (96 atoms): 134 to 260 s each on 8 vCPUs (AMD EPYC).", "r²SCAN+rVV10 relaxations and responses to fields and strains, for 1 phase, in our DFT code (96 atoms): 839 s on 16 vCPUs (AMD EPYC).", "the phases relaxed again in r²SCAN, in our DFT code, with steps from PET-MAD (96 atoms): 45 s on 8 vCPUs (Intel Xeon).", "r²SCAN relaxations and responses to fields and strains, for 1 phase, in our DFT code (96 atoms): 327 s on 16 vCPUs (AMD EPYC).", "the phases relaxed again in PBEsol, in our DFT code, with steps from PET-MAD (96 atoms): 50 s on 8 vCPUs (AMD EPYC).", "PBEsol relaxations and responses to fields and strains, for 1 phase, in our DFT code (96 atoms): 355 s on 16 vCPUs (AMD EPYC).", "the phases relaxed again in LDA, in our DFT code, with steps from PET-MAD (96 atoms): 44 s on 8 vCPUs (AMD EPYC).", "LDA relaxations and responses to fields and strains, for 1 phase, in our DFT code (96 atoms): 260 s on 16 vCPUs (AMD EPYC).", "HSE06 relaxations and responses to fields and strains, for 1 phase, in our DFT code (96 atoms): 114 s on one H200."]}